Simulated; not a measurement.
{"material": "amorphous Ca₀.₉Al₀.₁O₁.₀₅ on GaAs", "family": "amorphous insulators on silicon, germanium and other cubic channels", "design": {"channel": "GaAs", "host": "Ca", "guest": "Al", "share": 0.1, "nitrogen": 0}, "what": "band alignment of amorphous Ca₀.₉Al₀.₁O₁.₀₅ and GaAs(001), as the mean of 10 stacks", "method": "A stack is periodic, with two abrupt interfaces on GaAs(001), and has no native oxide, interlayer, hydrogen or fixed charge. Both of the channel's faces end in Ga. The insulator has just enough extra anions to take the electrons of the faces' cut bonds. The insulator was melted and quenched between the faces by the learned potential PET-MAD, with every mass set to 25 u, under restraints that keep the channel whole, its back bonds free of anions, the anions apart and the film unpolarised. Then r²SCAN relaxed it for up to about eight steps at one k-point, with the channel's inner planes held, and lined up the two sides by the potentials at their atoms. The insulator's edges are medians over 6 cells of the glass alone, which PET-MAD quenched and r²SCAN relaxed. They are from PBE0 with 1/ε∞ of exact exchange, in one snapshot of PET-MAD's zero-point and 300 K vibrations. The channel's edges are HSE06's at r²SCAN's lattice, with the valence edge raised as spin–orbit coupling raises r²SCAN's. The code is our DFT code, but for the channel's lattice and spin–orbit shift and the glass's ε∞, which are VASP's. The optical permittivity is from r²SCAN in VASP.", "check_against_measurements": {"summary": "This method failed its check, against internal photoemission from one group on 12 channels and photoemission from seven groups on silicon. Between channels, a change in the insulator's conduction edge over the channel's valence edge was 0.68 eV off (root mean square), where 0.5 was allowed and predicting no change gives 0.70. A change of insulator was 0.69 eV off for electrons, against 0.64, and 0.87 for holes, against 0.92. Without silica, both were about twice as far off as predicting no change. Against internal photoemission, the conduction edges of insulators other than silica lay 0.5 eV too low on silicon, on average, and 0.5 eV too high on germanium. Barriers for holes were 0.7 eV too high on average, and Al₂O₃'s and HfO₂'s on silicon 0.9 to 2.3 eV too high. Nine of the alloy channels weren't compared, SiGe among them. The channel's gap, which the barrier for electrons subtracts, is unchecked, as are the density, the permittivity and the bonds.", "properties": {}}, "caveats": ["The potential feels no long-range field, and it sets where the ions near the interface end up, and so the interface's dipole. Melting eight pairs again in r²SCAN moved their mean barriers by up to 0.7 eV, and the standard errors leave that out.", "A stack has a gap if r²SCAN gives it over 0.3 eV at its one k-point. The others are averaged in, and the mean is unsound if they are the majority.", "By our own rule, a cell is partly crystallised if its cations' strongest Bragg peak is over half a perfect crystal's. Glassy ones have 0.15 to 0.4 of it, and some lie between.", "The hybrid's gaps of these glasses can miss those of real films by about 2 eV either way. Silica's is 9.9 eV against a measured 8.9 (Afanas'ev and Stesmans, 2000)."], "percent_of_stacks_with_a_gap": 100.0, "channel_gap_ev": 1.231, "values": {"electron_barrier_ev": 1.645, "hole_barrier_ev": 2.421, "insulator_gap_ev": 5.297}, "standard_errors_of_sampling": {"electron_barrier_ev": 0.124, "hole_barrier_ev": 0.071, "insulator_gap_ev": 0.131}, "standard_deviation_between_stacks_ev": 0.204, "with_the_glass_edges_from": {"r2scan": {"electron_barrier_ev": 0.912, "hole_barrier_ev": 1.022}, "hse06": {"electron_barrier_ev": 1.158, "hole_barrier_ev": 1.731}, "dielectric_dependent_pbe0_at_rest": {"electron_barrier_ev": 1.669, "hole_barrier_ev": 2.522}}, "partly_crystallised_but_counted_with_the_rest": {"stacks": "0 of 10", "cells_of_the_glass": "0 of 6"}, "definitions": "The barrier for holes is the channel's valence edge less the insulator's, and that for electrons is the insulator's conduction edge less the channel's. By our own rule, the glass's valence edge passes over one filled level for every 20 anions, which in oxides usually puts it 0.2 to 0.7 eV under the highest, and with nitrogen can put it further. Its conduction edge passes over up to as many empty levels that are spread over fewer than ten atoms.", "run_times": ["r²SCAN and HSE06 on the channel's crystal in our DFT code (8 atoms): 46 s on 16 vCPUs (Intel Xeon).", "melt, quench and vibrations of the glass with PET-MAD, 6 runs (113 atoms): 914 to 3,038 s each on 4 vCPUs (AMD EPYC, Intel Xeon).", "r²SCAN relaxation of the glass in our DFT code, 6 runs (113 atoms): 83 to 1,224 s each on 16 vCPUs (AMD EPYC, Intel Xeon).", "levels of the glass in our DFT code, once with HSE06 and twice with dielectric-dependent PBE0, 6 runs (113 atoms): 298 to 519 s each on 16 vCPUs (AMD EPYC, Intel Xeon).", "melt and quench of the insulator on the channel with PET-MAD, 10 runs (254 atoms): 912 to 3,707 s each on 16 vCPUs (AMD EPYC).", "r²SCAN relaxation of the stack in our DFT code, 10 runs (254 atoms): 466 to 1,104 s each on 16 vCPUs (AMD EPYC, Intel Xeon)."]}